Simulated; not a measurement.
{"formula": "RhPd12Ag3", "space_group": "P4/mmm", "property": "relaxed structure and formation energy", "method": {"name": "r²SCAN", "program": "dft", "known_error": "On alloys and other crystals with few anions or none in our tests, it missed measured formation enthalpies by 0.05 eV per atom and volumes by 1.5% on average. Its competing phases and elements may have used any of our builds. Put on one zero, their energies agreed within 0.13 meV per atom in nine of ten, but about one magnetic run in fifty ended in another state."}, "notes": ["A learned potential took the relaxation's first steps, and DFT finished it. No distortion of lower symmetry was looked for, except any that an order of spins or orbitals brings, so the crystal may be unstable against one.", "The hull is built from a list of measured and predicted phases of these elements, in the same method. Most of those were relaxed by a learned potential and then loosely by DFT, which in a few left the potential's cell as it was.", "In our tests the cohesive energies of 22 transition metals missed by 0.4 eV per atom on average, and a compound carries its elements' errors in proportion.", "The states at the Fermi level are averaged over about 0.1 eV.", "A label such as Pd1 counts that element's sites, in the structure's order.", "The formation energy is relative to fcc Rh, fcc Pd (ferromagnetic in r²SCAN, unlike the real metal; the moments lower that metal by about 10 meV per Pd atom) and fcc Ag.", "Our list of phases has no other structure of this formula, so none was compared.", "The calculation leaves out spin–orbit coupling, which is strong on Rh, and can change or remove the moments, and with them the order and any gap.", "r²SCAN can give a metal moments that are too large, or that the real one lacks, and can choose the wrong order."], "values": {"formation_energy_eV_per_atom": -0.002, "energy_above_hull_meV_per_atom": 27, "cohesive_energy_eV_per_atom": 3.95, "band_gap_eV": 0.0, "states_at_fermi_level_per_eV_per_atom": 0.98, "unenhanced_sommerfeld_coefficient_mJ_per_K2_per_mol_of_atoms": 2.32, "density_g_per_cm3": 11.56, "volume_Å3_per_atom": 15.29, "magnetic_order": "ferromagnetic", "kind_of_order_is_decided_in_this_method": true, "net_moment_μB_per_formula_unit": 4.96, "dimensions_of_bonding": 3, "is_polar": false, "nearest_neighbours_Å": {"Pd–Pd": 2.74, "Rh–Pd": 2.74, "Pd–Ag": 2.78}, "neighbours": {"Rh": "12 Pd (8 at 2.74 and 4 at 2.78 Å) [cuboctahedron]", "Pd1": "8 Pd at 2.74 Å and 4 Rh at 2.78 Å [cuboctahedron]", "Pd2, Pd3 and Pd5": "4 Ag at 2.78 to 2.80 Å and 8 Pd at 2.78 to 2.81 Å [cuboctahedron]", "Pd4": "2 Rh at 2.74 Å, 8 Pd (2 at 2.74, 4 at 2.78 and 2 at 2.81 Å) and 2 Ag at 2.81 Å [cuboctahedron]", "Ag1 and Ag2": "12 Pd at 2.78 to 2.81 Å [cuboctahedron]"}, "shortest_distances_of_other_pairs_Å": {"Rh–Ag": 3.91, "Rh–Rh": 3.94, "Ag–Ag": 3.94}, "lowest_mixture_of_other_formulas": [{"formula": "Pd", "share_of_atoms": 0.562}, {"formula": "PdAg", "space_group": "R-3m", "share_of_atoms": 0.375, "formation_energy_eV_per_atom": -0.076, "structure_is_from": "the Materials Project"}, {"formula": "Rh", "share_of_atoms": 0.062}], "energy_above_that_mixture_meV_per_atom": 27}, "structure": {"cell": {"a": 3.937, "c": 15.781}, "sites": [["Rh", "1a", 0, 0, 0], ["Pd", "1c", 0.5, 0.5, 0], ["Pd", "1d", 0.5, 0.5, 0.5], ["Pd", "2h", 0.5, 0.5, 0.2475], ["Pd", "4i", 0, 0.5, 0.1207], ["Pd", "4i", 0, 0.5, 0.3739], ["Ag", "1b", 0, 0, 0.5], ["Ag", "2g", 0, 0, 0.248]], "relaxed_in": "r²SCAN", "before_relaxation": {"source": "a calculated one from the Alexandria database", "space_group": "P4/mmm", "cell": {"a": 3.975, "c": 15.913}, "sites": [["Rh", "1a", 0, 0, 0], ["Pd", "1c", 0.5, 0.5, 0], ["Pd", "1d", 0.5, 0.5, 0.5], ["Pd", "2h", 0.5, 0.5, 0.2478], ["Pd", "4i", 0, 0.5, 0.1209], ["Pd", "4i", 0, 0.5, 0.374], ["Ag", "1b", 0, 0, 0.5], ["Ag", "2g", 0, 0, 0.248]]}}, "run_times": {"relaxation_and_ground_state": ["The learned potential PET-MAD, first guess at the structure, which DFT may not use (16 atoms): 14 s on 4 vCPUs (AMD EPYC).", "r²SCAN single point, 4 runs (16 atoms): from 21 s (32 k-points, spin-polarised) to 43 s (196 k-points, spin-polarised, light settings) on 4 vCPUs (Intel Xeon), summing to 2.0 min.", "r²SCAN single point, 11 runs (spin-polarised): from 12 s (16 atoms, 200 k-points, light settings) to 2.6 min (64 atoms, 64 k-points, light settings) on 16 vCPUs, summing to 8.4 min.", "r²SCAN relaxation, 4 runs (spin-polarised): from 17 s (16 atoms, 196 k-points, 4 steps) to 2.2 min (32 atoms, 576 k-points, 5 steps) on 16 vCPUs, summing to 4.2 min.", "r²SCAN single point (32 atoms, 324 k-points, spin-polarised): 7.5 min on 32 vCPUs (Intel Xeon).", "r²SCAN relaxation (32 atoms, 324 k-points, spin-polarised, 5 steps): 33 min on 32 vCPUs (Intel Xeon).", "r²SCAN single point with band energies (16 atoms, 1,152 k-points, bands at 111 k-points, spin-polarised): 1.9 min on 16 vCPUs (Intel Xeon).", "Together these used 26 vCPU-hours."]}}